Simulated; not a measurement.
{"material": "amorphous SiO₂/largely crystalline HfO₂ with an oxide layer of 50% Ca and 50% La, at 3.6×10¹⁴ cations/cm²", "family": "thinner and thicker dipole layers between amorphous silica and largely crystalline hafnia", "design": {"dopant": "Ca", "codopant": "La", "share": 50, "cations": 4}, "added_cations_1e14_per_cm2": {"Ca": 1.81, "La": 1.81}, "method": "Learned potentials made this structure. NEP89 quenched the two films, and PET-MAD relaxed them, and then, with every mass set to 25 u, melted the middle of the stack at 5000 K, held it at 3200 K for 4.5 ps, cooled it to 1400 K in 9 ps and then to 100 K, and relaxed it. r²SCAN at 500 eV (PAW, Γ point, dipole correction) then relaxed it for up to 12 steps, towards 0.12 eV/Å. Atoms tagged 0 stayed where the potentials put them, and those tagged 2 moved as one body. The undoped stacks' and crystalline oxides' values were calculated beforehand in the DFT code, with the same PAW files. A threshold shift is the vacuum step of a blank, which is the same stack with a layer of HfO₂, less this stack's. The blank's layer has as many cations as this one. What HSE06 adds to the blank is taken from a blank with eight. No cell was tested for whether bonds still join the silica to the hafnia.", "check_against_measurements": "At this dose the method failed its check. With La, Al and Y, mean shifts from the blank were 0.165 V off, where predicting no shift gives 0.166, though the three came out in the measured order. From the stack with no layer, which wasn't the check's zero, they were 0.05 V off. The measured values were interpolated or scaled from other doses, and the other elements and quantities are unchecked at this one. No measured shift was compared for Ca. Measured with La alone, in other stacks: −55 mV for each 10¹⁴/cm² (Suarez-Segovia et al., IEEE Electron Device Letters), and −0.35 V from a cap of unknown dose (Sato et al., VLSI Symposium 2008).", "limits": "There is no silicon channel, gate metal or fixed charge, and the layer was put at the interface by hand. The potentials have no explicit long-range electrostatics. PET-MAD's energies favour large dipoles more than r²SCAN's do, so it probably exaggerates differences between layers. The slab's free faces can set its gap. The melt's height is fixed by an assumed volume for each oxide, which the added thickness mostly repeats.", "note": "This is one small glass. Its step scatters from glass to glass by 0.6 to 1.2 V, depending on the layer, so only the mean of many is a prediction. A state's shares are as the DFT code divides it among the atoms, and another division would give other shares.", "zero_of_the_shifts": "The blank only adds HfO₂ to HfO₂, which should shift nothing, yet its vacuum step lies 0.21 ± 0.05 V from that of the stack with no layer, for an unknown cause. So the zero of these shifts is unsure by about that much, and those from the blank were mostly more negative than the measured ones.", "threshold_shift_of_all_cells_V": {"mean": -0.35, "standard_error": 0.078, "cells": 127, "mean_from_the_stack_with_no_layer": -0.136}, "r2SCAN": {"vacuum_step_hafnia_less_silica_eV": -1.663, "slab_gap_eV": 3.938, "highest_filled_state_shares": {"Si": 0.02, "O": 0.95, "Hf": 0.01, "La": 0.0, "Ca": 0.01}, "lowest_empty_state_shares": {"Si": 0.0, "O": 0.4, "Hf": 0.59, "La": 0.0, "Ca": 0.0}, "threshold_shift_V": -0.144, "largest_force_left_eV_per_angstrom": 0.363, "dopants": {"Ca": {"effective_coordination_number": 3.77, "oxygen_bond_angstrom": 2.282, "share_of_its_oxygens_on_Si": 0.78, "share_of_its_oxygens_on_Hf": 0.33}, "La": {"effective_coordination_number": 4.32, "oxygen_bond_angstrom": 2.371, "share_of_its_oxygens_on_Si": 0.67, "share_of_its_oxygens_on_Hf": 0.56}}, "Si_O_Si_bridges": 39, "oxygens_on_one_Si": 19, "O_O_bonds": 0}, "structure_from_the_learned_potentials": {"cell_angstrom": [10.5, 10.5, 28.0], "elements": "Si O O Si O O Si O O O O O O O O O O O Si Si O Si O O O O Si Si O O Si O O Si Si O Si O Si Si O O O O Si Si O O O O O O O Si Si O O O Si Si Si O O Si O O O Si O O O Si O Hf Hf O Hf O O O Hf O O Hf O O O O O O Hf Hf Hf O O O O Hf O Hf Hf O O Hf Hf O O Hf O Hf Hf O Hf O Hf O Hf O O O O O Hf O O Hf O O O Hf O O O O O O O O O O O Hf O Hf O O La O La O Ca O Ca", "tags": "110110010111001001101111011001000100010100000111100100100011011010001010111222122112212221121211222211121221122221121111221122121121211221221112111111111", "positions_angstrom": [[6.651, 2.23, 15.322], [3.203, 6.672, 9.901], [6.627, 9.704, 5.51], [2.221, 1.667, 12.411], [7.482, 6.093, 12.47], [6.718, 4.893, 7.704], [4.509, 2.993, 8.417], [5.892, 2.91, 9.256], [7.6, 8.615, 7.802], [2.885, 0.168, 12.252], [3.464, 5.676, 12.493], [9.262, 9.242, 9.992], [5.556, 5.339, 5.366], [1.045, 4.351, 6.027], [6.793, 9.734, 10.207], [8.348, 3.036, 8.367], [1.243, 9.675, 5.641], [7.328, 4.722, 10.348], [7.307, 7.131, 13.777], [0.204, 8.68, 6.417], [9.045, 1.256, 13.021], [6.015, 9.166, 18.721], [8.009, 3.163, 15.505], [1.388, 9.37, 10.434], [4.457, 6.346, 7.486], [1.757, 2.101, 10.925], [3.829, 6.738, 11.391], [7.862, 9.688, 6.587], [9.864, 2.401, 6.33], [8.519, 6.558, 14.682], [4.021, 10.445, 8.526], [7.293, 3.114, 5.919], [2.915, 6.08, 5.393], [0.505, 2.384, 9.832], [3.371, 5.82, 8.549], [4.822, 3.277, 6.837], [7.117, 3.914, 8.947], [1.106, 1.263, 13.656], [1.555, 5.878, 6.283], [6.956, 6.217, 10.915], [3.652, 4.265, 8.966], [3.831, 10.454, 5.406], [1.917, 5.953, 7.864], [3.85, 1.557, 8.616], [6.113, 4.17, 6.365], [2.852, 9.518, 11.09], [5.427, 6.649, 11.064], [0.009, 9.457, 13.41], [6.984, 0.613, 15.311], [1.891, 1.73, 6.259], [5.171, 9.845, 7.545], [9.927, 3.136, 10.745], [8.015, 0.734, 7.075], [0.844, 2.901, 6.764], [10.129, 0.421, 13.9], [9.223, 9.119, 5.909], [2.683, 10.059, 7.691], [0.941, 3.118, 8.377], [0.189, 9.754, 9.404], [7.736, 8.764, 9.418], [2.395, 0.167, 6.204], [3.294, 8.211, 11.964], [9.878, 0.572, 15.47], [8.362, 2.306, 6.896], [3.969, 9.799, 9.981], [4.749, 7.971, 5.487], [0.517, 7.113, 6.026], [4.431, 6.442, 5.872], [7.742, 7.224, 9.979], [0.293, 8.938, 8.024], [0.101, 0.867, 9.307], [5.069, 9.499, 5.946], [2.246, 3.681, 18.84], [6.474, 2.265, 18.529], [8.75, 10.352, 16.999], [3.705, 9.07, 20.814], [4.822, 7.322, 21.103], [6.187, 0.319, 22.575], [5.848, 7.075, 14.529], [3.703, 5.576, 20.814], [4.82, 0.321, 21.1], [5.202, 5.237, 16.763], [2.868, 1.971, 16.857], [7.486, 9.065, 22.204], [3.705, 2.073, 20.812], [7.744, 6.664, 17.823], [8.955, 5.568, 20.815], [6.231, 2.065, 20.617], [8.63, 0.315, 22.625], [10.089, 5.41, 16.933], [6.042, 9.266, 15.152], [2.237, 9.069, 22.207], [6.195, 5.692, 18.41], [3.381, 3.823, 22.627], [0.232, 7.298, 18.979], [2.855, 4.318, 15.497], [8.63, 3.814, 22.624], [4.82, 3.824, 21.1], [8.634, 7.317, 22.631], [7.482, 2.064, 22.201], [3.726, 0.052, 17.098], [5.639, 2.309, 16.676], [5.015, 3.782, 18.972], [2.234, 2.071, 22.203], [1.549, 2.936, 14.989], [0.938, 3.822, 22.576], [8.956, 9.065, 20.814], [1.043, 9.152, 18.409], [0.402, 2.653, 16.729], [10.074, 7.317, 21.106], [10.07, 3.816, 21.101], [0.985, 9.06, 20.623], [7.485, 5.566, 22.204], [5.156, 0.209, 18.939], [9.033, 7.174, 16.512], [3.386, 7.324, 22.633], [1.303, 1.975, 18.471], [5.372, 9.191, 17.108], [4.187, 10.13, 15.071], [2.291, 9.216, 16.754], [6.233, 9.063, 20.619], [6.193, 7.317, 22.577], [0.951, 5.429, 18.533], [10.212, 3.695, 18.987], [6.188, 3.82, 22.575], [2.234, 5.572, 22.206], [5.383, 7.583, 19.0], [0.981, 2.065, 20.619], [8.232, 1.717, 17.751], [9.115, 3.577, 17.155], [6.232, 5.567, 20.618], [2.646, 5.855, 17.718], [0.982, 5.565, 20.621], [7.476, 4.025, 18.366], [2.395, 0.251, 18.743], [3.38, 0.323, 22.625], [8.954, 2.064, 20.811], [7.523, 9.667, 18.484], [0.943, 7.316, 22.582], [0.939, 0.321, 22.576], [7.823, 8.79, 16.023], [3.608, 4.12, 17.385], [10.146, 8.8, 16.974], [10.07, 0.316, 21.101], [2.961, 2.745, 13.326], [7.239, 8.712, 13.386], [4.67, 4.8, 14.171], [10.309, 0.27, 18.715], [8.916, 3.589, 12.799], [0.141, 3.874, 14.098], [8.158, 10.047, 11.904], [6.002, 2.888, 14.007], [2.188, 9.264, 14.296]]}, "structure_after_r2SCAN": {"cell_angstrom": [10.5, 10.5, 28.0], "elements": "Si O O Si O O Si O O O O O O O O O O O Si Si O Si O O O O Si Si O O Si O O Si Si O Si O Si Si O O O O Si Si O O O O O O O Si Si O O O Si Si Si O O Si O O O Si O O O Si O Hf Hf O Hf O O O Hf O O Hf O O O O O O Hf Hf Hf O O O O Hf O Hf Hf O O Hf Hf O O Hf O Hf Hf O Hf O Hf O Hf O O O O O Hf O O Hf O O O Hf O O O O O O O O O O O Hf O Hf O O La O La O Ca O Ca", "tags": "110110010111001001101111011001000100010100000111100100100011011010001010111222122112212221121211222211121221122221121111221122121121211221221112111111111", "positions_angstrom": [[7.16, 2.217, 14.954], [3.264, 6.63, 9.933], [6.627, 9.704, 5.51], [2.453, 1.687, 12.233], [7.669, 6.038, 12.361], [6.718, 4.893, 7.704], [4.509, 2.993, 8.417], [5.892, 2.91, 9.264], [7.6, 8.615, 7.802], [3.047, 0.176, 12.13], [3.703, 5.75, 12.573], [9.216, 9.386, 9.988], [5.556, 5.339, 5.366], [1.045, 4.351, 6.027], [6.704, 9.67, 10.159], [8.348, 3.036, 8.367], [1.243, 9.675, 5.641], [7.363, 4.722, 10.312], [7.776, 7.168, 13.561], [0.204, 8.68, 6.417], [9.438, 1.09, 12.738], [6.598, 9.085, 18.499], [8.576, 3.038, 15.234], [1.383, 9.318, 10.437], [4.457, 6.346, 7.486], [1.912, 2.122, 10.781], [3.962, 6.747, 11.384], [7.862, 9.688, 6.587], [9.864, 2.401, 6.33], [9.034, 6.565, 14.368], [4.021, 10.445, 8.526], [7.293, 3.114, 5.919], [2.915, 6.08, 5.393], [0.597, 2.354, 9.794], [3.371, 5.82, 8.549], [4.822, 3.277, 6.837], [7.117, 3.914, 8.947], [1.308, 1.475, 13.449], [1.555, 5.878, 6.283], [7.077, 6.233, 10.843], [3.652, 4.265, 8.966], [3.831, 10.454, 5.406], [1.917, 5.953, 7.864], [3.85, 1.557, 8.616], [6.113, 4.17, 6.365], [2.861, 9.474, 11.053], [5.557, 6.697, 11.021], [0.684, 9.464, 13.474], [7.262, 0.632, 14.589], [1.891, 1.73, 6.259], [5.171, 9.845, 7.545], [10.024, 3.112, 10.695], [8.015, 0.734, 7.075], [0.844, 2.901, 6.764], [10.51, 0.372, 13.713], [9.223, 9.119, 5.909], [2.683, 10.059, 7.691], [0.941, 3.118, 8.377], [0.186, 9.749, 9.415], [7.761, 8.781, 9.424], [2.395, 0.167, 6.204], [3.382, 8.204, 11.939], [10.141, 0.611, 15.261], [8.362, 2.306, 6.896], [3.968, 9.711, 9.924], [4.749, 7.971, 5.487], [0.517, 7.113, 6.026], [4.431, 6.442, 5.872], [7.884, 7.225, 9.922], [0.293, 8.938, 8.024], [0.203, 0.854, 9.264], [5.069, 9.499, 5.946], [2.793, 3.659, 18.659], [7.027, 2.214, 18.248], [9.414, 10.263, 16.905], [4.274, 8.987, 20.565], [5.391, 7.238, 20.854], [6.756, 0.236, 22.326], [6.374, 7.14, 14.425], [4.272, 5.492, 20.565], [5.389, 0.237, 20.851], [5.742, 5.176, 16.538], [3.566, 1.927, 16.844], [8.055, 8.981, 21.954], [4.274, 1.99, 20.563], [8.251, 6.636, 17.47], [9.524, 5.484, 20.566], [6.8, 1.982, 20.368], [9.199, 0.231, 22.376], [10.574, 5.356, 16.69], [6.558, 9.257, 14.941], [2.806, 8.986, 21.958], [6.779, 5.625, 18.148], [3.95, 3.739, 22.378], [0.759, 7.214, 18.758], [3.466, 4.23, 15.28], [9.199, 3.73, 22.375], [5.389, 3.74, 20.851], [9.204, 7.233, 22.382], [8.051, 1.981, 21.952], [4.288, -0.033, 16.915], [6.251, 2.253, 16.359], [5.588, 3.71, 18.718], [2.803, 1.988, 21.953], [1.97, 3.107, 14.662], [1.507, 3.738, 22.327], [9.526, 8.981, 20.565], [1.634, 9.034, 18.199], [1.039, 2.586, 16.459], [10.643, 7.233, 20.857], [10.639, 3.733, 20.852], [1.554, 8.976, 20.374], [8.054, 5.482, 21.954], [5.735, 0.131, 18.711], [9.57, 7.155, 16.194], [3.955, 7.24, 22.384], [1.928, 1.917, 18.247], [5.969, 9.165, 16.895], [4.658, 10.039, 14.913], [2.906, 9.047, 16.624], [6.802, 8.979, 20.37], [6.762, 7.233, 22.328], [1.463, 5.356, 18.28], [10.766, 3.587, 18.715], [6.757, 3.736, 22.326], [2.803, 5.488, 21.957], [5.943, 7.509, 18.748], [1.55, 1.981, 20.37], [8.78, 1.635, 17.53], [9.699, 3.47, 16.882], [6.802, 5.483, 20.369], [3.12, 5.8, 17.424], [1.552, 5.482, 20.372], [8.046, 3.963, 18.052], [2.95, 0.146, 18.556], [3.95, 0.239, 22.376], [9.523, 1.98, 20.562], [8.114, 9.561, 18.284], [1.512, 7.232, 22.333], [1.508, 0.238, 22.327], [8.399, 8.847, 15.775], [4.143, 4.054, 17.177], [10.771, 8.702, 16.719], [10.64, 0.232, 20.852], [3.316, 2.747, 13.051], [7.705, 8.711, 13.107], [5.245, 4.927, 14.016], [10.898, 0.183, 18.49], [9.25, 3.605, 12.761], [0.562, 4.133, 13.96], [7.725, 10.537, 11.854], [6.65, 3.066, 13.661], [2.7, 8.994, 14.247]]}, "run_times": ["melt and quench of 2 cells with the learned potential PET-MAD, 64 runs (153 atoms): 2,078 to 5,791 s each on 4 vCPUs (AMD EPYC, Intel Xeon).", "r²SCAN relaxation, 127 runs (153 atoms): 92 to 796 s each on 16 vCPUs (AMD EPYC, Intel Xeon).", "HSE06 single point, 4 runs (153 atoms): 467 to 1,190 s each on 16 vCPUs (AMD EPYC, Intel Xeon)."]}